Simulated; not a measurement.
{"formula": "Li4SrN2", "space_group": "I4_1/amd", "property": "elastic stiffness", "method": {"name": "r²SCAN, from the stresses under strains of about 1% with the atoms relaxed, at 0 K", "program": "dft", "known_error": "In our tests of r²SCAN on semiconductors and insulators without moments, the bulk modulus was typically 6% from the measured one (167 crystals), and the shear modulus 4%, mostly too high (57)."}, "notes": ["The constants are the independent ones, in Voigt's notation, with x along a and y in the plane of a and b.", "The first three moduli are a polycrystal's, as Hill's means of Reuss's and Voigt's bounds, and they give the sound speeds and the Debye temperature. The hydrostatic bulk modulus is a single crystal's, in the limit of zero pressure. The minimum conductivity is Cahill's estimate of what vibrations alone would carry in the same solid fully disordered, at high temperature, and isn't the crystal's.", "An elastically stable crystal can still have unstable vibrations.", "The remaining notes are on the crystal's structure and ground state.", "The gap in r²SCAN is typically 20 to 30% too narrow, by our tests."], "structure": {"origin_choice": 2, "cell": {"a": 3.797, "c": 26.859}, "sites": [["Li", "8e", 0, 0.25, 0.3029], ["Li", "8e", 0, 0.25, 0.7711], ["Sr", "4a", 0, 0.75, 0.125], ["N", "8e", 0, 0.25, 0.0567]], "relaxed_in": "r²SCAN", "starting_structure": "a calculated one from the Materials Project"}, "values": {"bulk_modulus_GPa": 56.9, "shear_modulus_GPa": 30.5, "young_modulus_GPa": 77.6, "poisson_ratio": 0.27, "elastically_stable": true, "elastic_constants_GPa": {"C11": 133, "C12": 9.7, "C13": 25.1, "C33": 127, "C44": 22.5, "C66": 16.0}, "density_g_per_cm3": 2.46, "hydrostatic_bulk_modulus_GPa": 56.8, "bulk_modulus_bounds_GPa": [56.8, 56.9], "shear_modulus_bounds_GPa": [26.6, 34.4], "universal_anisotropy_index": 1.5, "bulk_over_shear_modulus": 1.87, "young_moduli_along_x_y_z_GPa": [128, 128, 118], "linear_compressibilities_along_x_y_z_per_TPa": [6.04, 6.04, 5.5], "longitudinal_sound_speed_km_per_s": 6.3, "transverse_sound_speed_km_per_s": 3.52, "mean_sound_speed_km_per_s": 3.92, "debye_temperature_K": 486, "minimum_lattice_thermal_conductivity_W_per_m_K": 1.3}, "ground_state": {"method": "r²SCAN", "program": "dft", "energy_above_hull_meV_per_atom": 0, "magnetic_order": "none"}, "run_times": {"this_property": ["r²SCAN relaxation in a fixed cell for the elastic constants, 4 runs (14 atoms, 128 k-points): from 9 s (4 steps) to 11 s (5 steps) on 16 vCPUs (AMD EPYC), summing to 40 s.", "r²SCAN relaxation in a fixed cell for the elastic constants (14 atoms, 128 k-points, 1 step): 7 s on 4 vCPUs (AMD EPYC).", "Together these used 11 vCPU-minutes."]}}